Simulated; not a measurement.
{"fragment": "CHC", "formula": "C2H", "face": "Mo₅Si₃(110)", "about": "Part of a network of reactions for the thermal atomic layer deposition of Mo5Si3 on itself. The slab was cut from the crystal at rev-vdW-DF2's lattice (a = 9.661, c = 4.905 Å), and is 6.8 Å thick, with its lowest 39% of atoms held and Si outermost. In rev-vdW-DF2 it had the lowest surface energy of 18 endings of 3 low-index faces that aren't polar, each in its smallest cell, at chemical potentials midway between those of the film's equilibria with its two neighbouring solids. In rev-vdW-DF2's tests of this slab with Cl, CO and an adatom, a finer k-mesh than the energies' moved an energy of adsorption by up to 0.01 eV (0.7%), a wider cell (where the site was the same) by 0.010 eV (0.5%), and more held layers by 0.11 eV (5.8%), where the percentages are of those energies' mean size.", "method": "Plane-wave PAW DFT. rev-vdW-DF2 made the structures and vibrations, from starts that learned potentials proposed, and r²SCAN+rVV10, optB88-vdW and RPBE are single points on those structures. optB88-vdW is close kin to rev-vdW-DF2, so their agreement shows little, and RPBE has no dispersion, so it binds large fragments too weakly. A star marks what is adsorbed. Each fragment is alone in its cell on a clean face, where a film that grows is crowded and rough. Energies are electronic, with no zero-point energy unless they say so. The slab is Mo30Si24, with its lowest 21 atoms held, in a cell of 1.01 nm² by 22.5 Å, with a dipole correction. Its k-mesh is 2×2 shifted for structures and 3×3 for energies, which are extrapolated from a Gaussian smearing of 0.2 eV. Each energy had a search for lower electronic states. rev-vdW-DF2's also tested for a magnet, and the other methods have spin only where it found one. Free molecules and solids were relaxed in rev-vdW-DF2 too, in cells and meshes of their own, and each method has one cutoff for them and the slab. Atoms count as bonded within 1.22 times the sum of their covalent radii plus 0.1 Å, and hollows of different stacking aren't told apart. Wavenumbers are with the slab held still, so by the reduced mass the stretch of a bond to one of its atoms is too low, by up to about half where that atom is much the lighter.", "search": "The learned potential PET-MAD relaxed 40 starts, which were made by docking it at random sites. It then tried 16 changes to the lowest. Another learned potential relaxed 96 more starts. DFT relaxed 3 of the proposed structures.", "known_errors": ["Against 9 binding energies of H, O and small molecules on Ru, Rh and Ir, derived from measurements, the mean absolute error was 0.33 eV (29% of the mean size) in rev-vdW-DF2, 0.49 (43%) in r²SCAN+rVV10, 0.33 (29%) in optB88-vdW and 0.29 (25%) in RPBE. In rev-vdW-DF2, all of them were too strong. RPBE's error is mostly that of NH₃ and two alkanes, which it binds too weakly or not at all. In rev-vdW-DF2, 7 differences between them of over 0.2 eV (0.61 on average) were 25% off, and 100% had the right sign. So rev-vdW-DF2 missed our pass mark (0.2 eV and 25%, with differences under 50% off and 85% right in sign). Trends between faces are barely tested. No measured case had a halogen, a precursor or a large ligand, or was on Mo or a compound.", "A random 75 early fragments were searched again, about three times as hard and from another seed. In rev-vdW-DF2 that found a state over 0.1 eV lower (3% of a mean formation energy) in 6 of them, by at most 0.8 eV. The larger ones among them had had about 50 to 65 starts on PET-MAD, where later ones have 112."], "formation_energy_eV": {"reaction": "2 CH4(g) → CHC* + 3.5 H2(g)", "rev-vdW-DF2": 2.77, "r²SCAN+rVV10": 3.09, "optB88-vdW": 2.77, "RPBE": 3.45, "range": "0.68 eV, 23% of their mean size (0.32 eV without RPBE)", "signs": "agree"}, "in_rev-vdW-DF2": {"bonded": "C to 2 Mo and 1 Si; C to 2 Mo", "bonds_to_the_slab_Å": {"C1–Si(s)": [1.82], "C1–Mo(s)": [2.28, 2.28], "C2–Mo(s)": [2.25, 2.25]}, "own_bonds_Å": {"C1–C2": 1.32, "C2–H3": 1.09}, "bader_charge_e": -1.3, "bader_charges_e": {"C1": -1.05, "C2": -0.36, "H3": 0.11}, "work_function_eV": {"clean": 4.92, "with_it": 4.71}, "d_band_centre_of_the_bonded_atoms_when_clean_eV": -0.32, "largest_move_of_a_slab_atom_Å": 0.24, "wavenumbers_cm-1": "117 312 320 421 488 663 866 1529 3118", "poses_and_their_eV_above_it_on_the_structures_mesh": [["C to 2 Mo and 1 Si; C to 2 Mo", 0.0], ["C to 2 Mo; C to 1 Mo", 0.35], ["C to 2 Mo and 2 Si; C to 2 Mo and 1 Si", 0.44]], "structure_Å": "C1 0.00 0.00 0.37; C2 0.89 -0.83 0.89; H3 1.24 -1.15 1.87; Si(s) -1.02 0.95 -0.80; Mo(s) 1.88 0.09 -0.91; Mo(s) 0.05 -1.88 -0.91"}, "run_times": ["a search for a fragment's poses with the learned potential PET-MAD (57 atoms): 81 s on 16 vCPUs (AMD EPYC).", "relaxations with a learned potential, and not DFT (57 atoms): 10 s on one shared H100.", "rev-vdW-DF2 relaxation of a slab, 4 runs (54 to 57 atoms): 20 to 226 s each on 16 vCPUs (AMD EPYC, Intel Xeon).", "rev-vdW-DF2 single point on a slab, with a search for lower electronic states, 3 runs (54 to 57 atoms): 14 to 232 s each on 16 vCPUs (AMD EPYC, Intel Xeon).", "r²SCAN+rVV10 single point on a slab, with a search for lower electronic states, 2 runs (54 to 57 atoms): 82 to 105 s each on 16 vCPUs (AMD EPYC, Intel Xeon).", "optB88-vdW single point on a slab, with a search for lower electronic states, 2 runs (54 to 57 atoms): 19 to 72 s each on 16 vCPUs (AMD EPYC, Intel Xeon).", "RPBE single point on a slab, with a search for lower electronic states, 2 runs (54 to 57 atoms): 16 to 22 s each on 16 vCPUs (AMD EPYC).", "rev-vdW-DF2 force constants of an adsorbate by finite differences in the DFT code (57 atoms): 238 s on 16 vCPUs (AMD EPYC)."]}